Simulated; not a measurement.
{"formula": "GaAs", "space_group": "F-43m", "property": "the elastic constants, and the bulk, shear and Young's moduli", "method": {"name": "small strains, starting from the crystal as relaxed in PBE+D3", "program": "our DFT code", "run_in": "PBE+D3", "as_run": ["Our DFT code strained the relaxed crystal, in PBE+D3."], "in_general": "The cell is strained slightly along each independent direction, its atoms are relaxed, and the elastic constants are read from the stresses, in the ground state's own method and magnetic order. The moduli are Hill's means for a dense polycrystal at 0 K. They say how a perfect crystal gives at first, and nothing of when it yields or breaks. Our DFT code, VASP or ABINIT gives the forces and stresses, and our own scripts fit the constants to them. Outside our DFT code they also relax the atoms, and they correct VASP's stress for its cutoff."}, "notes": ["Our DFT code strained the relaxed crystal, in PBE+D3."], "values": {"bulk_modulus_in_GPa": 68, "shear_modulus_in_GPa": 43, "Young's_modulus_in_GPa": 106}, "structure": {"cell": {"a": 5.675}, "sites": [["Ga", "4a", 0, 0, 0], ["As", "4c", 0.25, 0.25, 0.25]], "relaxed_in": "PBE+D3", "starting_structure": "a measured one from the Crystallography Open Database"}, "notes_on_the_results": {"notes": ["Elastic constants in GPa (atoms relaxed under strains of about 1%): C₁₁ = 107, C₁₂ = 48.3, C₄₄ = 54.7.", "A polycrystal, by Hill's mean: bulk modulus 67.8 GPa, shear modulus 42.5 GPa, Young's modulus 106 GPa, Poisson's ratio 0.24."]}, "run_times": {"this_calculation": ["Our DFT code, PBE+D3 relaxation in a fixed cell for the elastic constants, 2 runs (2 atoms, 20×20×20 k-mesh, 3 steps): 15 to 24 s each on 16 vCPUs (Intel Xeon)."]}}